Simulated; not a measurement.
{"formula": "BeTe", "space_group": "F-43m", "property": "cell", "units": {"volume": "Å³ per atom", "a": "Å"}, "notes": ["A calculated cell leaves out zero-point and thermal expansion, unless its method names them.", "The starting structure is a calculated one from the Materials Project, with 2 atoms in the primitive cell.", "A method without structure_from relaxed the crystal itself. Its time sums all of its runs on this crystal, with any search of magnetic orders. A method with structure_from starts from that ground state, whose runs its time leaves out, and so does one with relaxed_again_from, which then relaxes the crystal by its own method. Runs on elements and free atoms, which many crystals share, are mostly left out too. Machines differ, so like runs' times can differ severalfold. K-points are counted before symmetry."], "calculated": {"the local density approximation": [{"method": "LDA", "program": "our DFT code", "values": {"volume": 21.44, "a": 5.556}, "vCPU_hours": 0.012, "longest_run": "Our DFT code, LDA relaxation (2 atoms, 6×6×6 k-mesh, 4 steps): 3 s on 4 vCPUs (Intel Xeon)"}], "GGAs": [{"method": "AM05", "program": "VASP 6.6.1", "values": {"volume": 22.22, "a": 5.623}}, {"method": "BLYP", "program": "our DFT code", "values": {"volume": 23.78, "a": 5.751}, "vCPU_hours": 0.0067, "longest_run": "Our DFT code, BLYP relaxation (2 atoms, 6×6×6 k-mesh, 5 steps): 2 s on 4 vCPUs (Intel Xeon)"}, {"method": "PBE", "program": "VASP 6.6.1", "values": {"volume": 22.84, "a": 5.675}}, {"method": "PBE", "program": "our DFT code", "values": {"volume": 22.73, "a": 5.665}, "vCPU_hours": 0.0078, "longest_run": "Our DFT code, PBE single point (2 atoms, 6×6×6 k-mesh, spin-polarised): 2 s on 4 vCPUs (Intel Xeon)"}, {"method": "PBEsol", "program": "our DFT code", "values": {"volume": 22.02, "a": 5.606}, "vCPU_hours": 0.017, "longest_run": "Our DFT code, PBEsol relaxation (2 atoms, 6×6×6 k-mesh, 5 steps): 7 s on 4 vCPUs (Intel Xeon)"}, {"method": "PBEsol", "program": "VASP 6.6.1", "values": {"volume": 22.22, "a": 5.623}}, {"method": "revPBE", "program": "our DFT code", "values": {"volume": 23.23, "a": 5.707}, "vCPU_hours": 0.017, "longest_run": "Our DFT code, revPBE relaxation (2 atoms, 6×6×6 k-mesh, 4 steps): 7 s on 4 vCPUs (Intel Xeon)"}, {"method": "RPBE", "program": "our DFT code", "values": {"volume": 23.38, "a": 5.719}, "vCPU_hours": 0.01, "longest_run": "Our DFT code, RPBE single point with band energies (2 atoms, 6×6×6 k-mesh, bands at 52 k-points): 4 s on 4 vCPUs (Intel Xeon)"}, {"method": "PBEsol, at 300 K with vibrations, on the crystal relaxed again in that", "program": "Our DFT code; the learned potential PET-OMAD; the learned potential PET-MAD; the learned potential PET-OMat", "relaxed_again_from": "r²SCAN", "calculation": "quasi-harmonic phonons", "notes": ["Learned potentials only chose its wavevectors and screened its stability."], "values": {"volume": 22.3}, "details": {"volume": "and 22.03 without them"}, "vCPU_hours": 0.36, "longest_run": "Our DFT code, PBEsol single point (8 atoms, 128 k-points): 21 s on 4 vCPUs (Intel Xeon)"}], "GGAs with dispersion forces": [{"method": "BEEF-vdW", "program": "VASP 6.6.1", "values": {"volume": 23.0, "a": 5.688}}, {"method": "optB86b-vdW", "program": "VASP 6.6.1", "values": {"volume": 22.55, "a": 5.651}}, {"method": "optB88-vdW", "program": "VASP 6.6.1", "values": {"volume": 22.77, "a": 5.668}}, {"method": "PBE+D3", "program": "our DFT code", "values": {"volume": 21.75, "a": 5.582}, "vCPU_hours": 0.014, "longest_run": "Our DFT code, PBE+D3 single point (2 atoms, 6×6×6 k-mesh, spin-polarised): 4 s on 4 vCPUs (Intel Xeon)"}, {"method": "rev-vdW-DF2", "program": "VASP 6.6.1", "values": {"volume": 22.55, "a": 5.651}}, {"method": "revPBE+D3", "program": "our DFT code", "values": {"volume": 21.29, "a": 5.544}, "vCPU_hours": 0.018, "longest_run": "Our DFT code, revPBE+D3 relaxation (2 atoms, 6×6×6 k-mesh, 5 steps): 8 s on 4 vCPUs (Intel Xeon)"}, {"method": "rVV10", "program": "VASP 6.6.1", "values": {"volume": 23.13, "a": 5.699}}, {"method": "vdW-DF-cx", "program": "VASP 6.6.1", "values": {"volume": 22.42, "a": 5.639}}, {"method": "vdW-DF2", "program": "VASP 6.6.1", "values": {"volume": 24.12, "a": 5.779}}, {"method": "vdW-DF3-opt2", "program": "VASP 6.6.1", "values": {"volume": 22.4, "a": 5.638}}], "meta-GGAs": [{"method": "LAK", "program": "VASP 6.6.1", "values": {"volume": 23.41, "a": 5.722}}, {"method": "MS2", "program": "VASP 6.6.1", "values": {"volume": 22.22, "a": 5.623}}, {"method": "OFR2", "program": "VASP 6.6.1", "values": {"volume": 22.41, "a": 5.639}}, {"method": "revTPSS", "program": "VASP 6.6.1", "values": {"volume": 22.57, "a": 5.652}}, {"method": "r²SCAN", "program": "our DFT code", "values": {"volume": 22.64, "a": 5.658}, "vCPU_hours": 0.012, "longest_run": "Our DFT code, r²SCAN single point (2 atoms, 6×6×6 k-mesh, spin-polarised): 4 s on 4 vCPUs (Intel Xeon 6975P-C)"}, {"method": "r²SCAN", "program": "VASP 6.6.1", "values": {"volume": 22.75, "a": 5.667}}, {"method": "r²SCAN", "program": "ABINIT 10.8.3", "values": {"volume": 22.75, "a": 5.667}}, {"method": "r²SCAN+D3", "program": "our DFT code", "values": {"volume": 22.23, "a": 5.623}, "vCPU_hours": 0.016, "longest_run": "Our DFT code, r²SCAN+D3 single point (2 atoms, 6×6×6 k-mesh, spin-polarised): 4 s on 4 vCPUs (Intel Xeon)"}, {"method": "r²SCAN+D4", "program": "our DFT code", "values": {"volume": 22.38, "a": 5.636}, "vCPU_hours": 0.018, "longest_run": "Our DFT code, r²SCAN+D4 single point (2 atoms, 6×6×6 k-mesh, spin-polarised): 5 s on 4 vCPUs (Intel Xeon)"}, {"method": "r²SCAN+rVV10", "program": "our DFT code", "values": {"volume": 22.41, "a": 5.638}, "vCPU_hours": 0.041, "longest_run": "Our DFT code, r²SCAN+rVV10 relaxation (2 atoms, 6×6×6 k-mesh, 4 steps): 18 s on 4 vCPUs (Intel Xeon)"}, {"method": "r²SCAN-L", "program": "VASP 6.6.1", "values": {"volume": 22.61, "a": 5.656}}, {"method": "SCAN", "program": "VASP 6.6.1", "values": {"volume": 22.5, "a": 5.646}}, {"method": "r²SCAN, at 300 K with vibrations", "program": "Our DFT code; the learned potential PET-OMAD; the learned potential PET-MAD; the learned potential PET-OMat", "structure_from": "r²SCAN", "calculation": "quasi-harmonic phonons", "notes": ["Learned potentials only chose its wavevectors and screened its stability."], "values": {"volume": 22.91}, "details": {"volume": "and 22.64 without them"}, "vCPU_hours": 0.79, "longest_run": "Our DFT code, r²SCAN single point (8 atoms, 128 k-points): 48 s on 4 vCPUs (Intel Xeon)"}], "hybrid functionals": [{"method": "B3LYP", "program": "our DFT code", "values": {"volume": 23.23, "a": 5.707}, "vCPU_hours": 0.12, "longest_run": "Our DFT code, B3LYP relaxation (2 atoms, 5×5×5 k-mesh, 4 steps): 12 s on 16 vCPUs (Intel Xeon)"}, {"method": "HSE06", "program": "our DFT code", "values": {"volume": 22.36, "a": 5.634}, "vCPU_hours": 0.21, "longest_run": "Our DFT code, HSE06 relaxation (2 atoms, 5×5×5 k-mesh, 4 steps): 24 s on 16 vCPUs (Intel Xeon)"}, {"method": "HSE06", "program": "VASP 6.6.1", "values": {"volume": 22.3, "a": 5.629}}, {"method": "HSE06+D3", "program": "our DFT code", "values": {"volume": 21.28, "a": 5.542}, "vCPU_hours": 0.11, "longest_run": "Our DFT code, r²SCAN+rVV10 relaxation (2 atoms, 6×6×6 k-mesh, 4 steps): 18 s on 4 vCPUs (Intel Xeon)"}, {"method": "HSEsol", "program": "our DFT code", "values": {"volume": 21.95, "a": 5.6}, "vCPU_hours": 0.08, "longest_run": "Our DFT code, HSEsol relaxation (2 atoms, 5×5×5 k-mesh, 4 steps): 10 s on 16 vCPUs (Intel Xeon)"}, {"method": "PBE0", "program": "our DFT code", "values": {"volume": 22.36, "a": 5.634}, "vCPU_hours": 0.1, "longest_run": "Our DFT code, PBE0 single point (2 atoms, 6×6×6 k-mesh): 10 s on 16 vCPUs (Intel Xeon)"}, {"method": "r²SCAN0", "program": "our DFT code", "values": {"volume": 22.39, "a": 5.637}, "vCPU_hours": 0.16, "longest_run": "Our DFT code, r²SCAN0 relaxation (2 atoms, 5×5×5 k-mesh, 4 steps): 24 s on 16 vCPUs (Intel Xeon)"}, {"method": "r²SCANh", "program": "our DFT code", "values": {"volume": 22.52, "a": 5.648}, "vCPU_hours": 0.47, "longest_run": "Our DFT code, r²SCANh relaxation (2 atoms, 5×5×5 k-mesh, 3 steps): 95 s on 16 vCPUs (Intel Xeon)"}], "quantum Monte Carlo and coupled clusters": [{"method": "AFQMC", "program": "Our DFT code; VASP 6.6.1", "structure_from": "r²SCAN", "calculation": "AFQMC on the volume", "qualified_as": {"volume": "in a supercell of 8 atoms, carried to the infinite crystal by the RPA"}, "uncertainty_of_the_calculation": {"volume": 0.24}, "notes": ["Our DFT code calculated the energy by auxiliary-field quantum Monte Carlo (AFQMC) at 20.48, 22.64 and 25.02 Å³ per atom, in a supercell of 8 atoms at one k-point, with a basis made from PBEsol's orbitals. VASP carried it to the infinite crystal by the random-phase approximation (RPA) on Hartree–Fock orbitals."], "values": {"volume": 22.31}}]}}